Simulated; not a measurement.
{"formula": "Mo2S3", "space_group": "P2_1/m", "property": "surface energy and work function", "of": {"face": "(1 0 -1)", "termination": "S, with S at 0.14 Å and MoS at 0.63 Å beneath it as cut"}, "method": {"name": "r²SCAN on a slab", "program": "dft", "known_error": "In our r²SCAN tests on four faces of Fe and Ni, work functions were 0.25 to 1.0 eV too low, and Fe's mean surface energy matched measurement; other magnets' are untested."}, "notes": ["The slab was started in the crystal's magnetic order, and no other was tried at the face.", "The surface stress is rough: in our test on one face of a metal, it went from 0.8 to 1.9 N/m with the mesh and the thickness.", "The cut breaks 6.6 Mo–S (2.70 Å) bonds per nm², for the two new faces together.", "The slab is bare and stoichiometric. A learned potential (PET-OMat) chose its cut and starting positions, from which r²SCAN relaxed it. A reconstruction may have been missed, and no other thickness was tried."], "caution": "Some of these results are doubtful; see the notes after them.", "values": {"surface_energy_J_per_m2": 0.26, "work_function_eV": 4.62, "tensile_surface_stress_averaged_over_directions_N_per_m": 0.8, "outer_atoms_move_out_from_slab_middle_A": {"S": -0.05}}, "structure": {"cell": {"a": 6.139, "b": 3.208, "c": 8.695, "beta": 102.68}, "sites": [["Mo", "2e", 0.1072, 0.25, 0.1232], ["Mo", "2e", 0.3148, 0.25, 0.511], ["S", "2e", 0.5042, 0.25, 0.3044], ["S", "2e", 0.7266, 0.25, 0.0142], ["S", "2e", 0.9706, 0.25, 0.6578]], "relaxed_in": "r²SCAN", "starting_structure": "a measured one from the Crystallography Open Database", "slab": {"atoms": 20, "thickness_A": 11.0, "surface_cell": {"a": 3.21, "b": 9.48, "gamma": 90.0}}}, "ground_state": {"method": "r²SCAN", "program": "dft", "energy_above_hull_meV_per_atom": 63, "magnetic_order": "ferromagnetic"}, "notes_on_the_results": {"notes": ["The atoms of so soft a crystal can stay where the learned potential left them, with forces under the limit, so the outer atoms' moves are unsure.", "The remaining notes are on the crystal's structure and ground state.", "DFT often gives a metal weak moments that the real one lacks, so this one's may not be real."]}, "run_times": {"this_property": ["The learned potential PET-OMat, first guess at the structure, which DFT may not use (10 atoms): 6 s on 4 vCPUs (AMD EPYC).", "The learned potential PET-OMat, screening and relaxations of candidate slabs, 3 runs (at most 96 atoms): from 92 s (1 face) to 3.7 min (13 faces) on 16 vCPUs (AMD EPYC), summing to 6.8 min.", "r²SCAN relaxation in a fixed cell, 3 runs (spin-polarised, cell with vacuum): from 4.5 min (30 atoms, 36 k-points, 5 steps) to 22 min (40 atoms, 36 k-points, 6 steps) on 16 vCPUs, summing to 32 min.", "r²SCAN single point, 6 runs (spin-polarised): from 43 s (10 atoms, 1,224 k-points) to 35 min (40 atoms, 68 k-points, cell with vacuum) on 16 vCPUs, summing to 43 min.", "Together these used 22 vCPU-hours.", "These runs were for 3 cuts of its faces together."]}}